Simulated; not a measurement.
{"step": "Ru(Cp)* + O* → Ru* + cyclo[CH(O)CHCHCHCH]*", "abbreviations": {"Cp": "cyclopentadienyl, C5H5"}, "face": "Ru(10-11)", "about": "Part of a network of reactions for the thermal atomic layer deposition of Ru on itself. The slab was cut from the crystal at rev-vdW-DF2's lattice (a = 2.711, c = 4.276 Å), and is 6.5 Å thick, with its lowest 50% of atoms held. In rev-vdW-DF2 its surface energy is 10% above that of the lowest face that was tried, (0001). In rev-vdW-DF2's tests of this slab with Cl, CO and an adatom, a finer k-mesh than the energies' moved an energy of adsorption by up to 0.02 eV (1.0%), a wider cell (where the site was the same) by 0.008 eV (0.4%), and more held layers by 0.09 eV (4.8%), where the percentages are of those energies' mean size.", "method": "Plane-wave PAW DFT in our DFT code. rev-vdW-DF2 made the structures and vibrations, from starts that learned potentials proposed, and r²SCAN+rVV10, optB88-vdW and RPBE are single points on those structures. optB88-vdW is close kin to rev-vdW-DF2, so their agreement shows little, and RPBE has no dispersion, so it binds large fragments too weakly. A star marks what is adsorbed. Each fragment is alone in its cell on a clean face, where a film that grows is crowded and rough. Energies are electronic, with no zero-point energy unless they say so. The slab is Ru56, with its lowest 28 atoms held, in a cell of 0.93 nm² by 25 Å, with a dipole correction. Its k-mesh is 2×2 shifted for structures and 3×3 for energies, which are extrapolated from a Gaussian smearing of 0.2 eV. Each energy had a search for lower electronic states. rev-vdW-DF2's also tested for a magnet, and the other methods have spin only where it found one. Wavenumbers are with the slab held still, so by the reduced mass the stretch of a bond to one of its atoms is too low, by up to about half where that atom is much the lighter. Reactants and products are each at their lowest found, and apart, from runs that aren't among those timed here. Atoms count as bonded within 1.22 times the sum of their covalent radii plus 0.1 Å, and hollows of different stacking aren't told apart.", "search": "The learned potential PET-MAD began 64 scans, and refined the lowest. Another learned potential climbed from 32 copies of the lowest tops. DFT tried 4 of the lowest paths, and a lower one may exist. Moves between sites and conformers are taken to be faster than the step. One calculator jumped between all these structures, which is the likely cause of any warning on its trajectory's energy.", "known_errors": ["Against 15 barriers of small molecules on Ru, Rh, Ir and NiAl, derived from measurements (three are those of functionals that match molecular beams, one of them RPBE), the mean absolute error was 0.41 eV (46% of the mean size) in rev-vdW-DF2, 0.50 (55%) in r²SCAN+rVV10, 0.35 (39%) in optB88-vdW and 0.16 (18%) in RPBE. On average rev-vdW-DF2 put the 7 from the gas 0.56 eV (77%) too low, the 5 splittings on the surface 0.29 eV (31%) too low and the 3 recombinations 0.28 eV (22%) too high. In rev-vdW-DF2, 29 differences between them of over 0.2 eV (0.87 on average) were 58% off, and 86% had the right sign. So rev-vdW-DF2 missed our pass mark (0.2 eV and 25%, with differences under 50% off and 85% right in sign). RPBE met it. Trends between faces are barely tested. No measured case had a halogen, a precursor or a large ligand, or was on Mo or a silicide.", "In all 26 whole reactions that were checked against tabulated enthalpies (of metal halides, carbonyls and RuO₄), all four methods put the way from the gaseous precursor to the film too far uphill, by a mean 1.6 to 1.9 eV a molecule (47% to 57% of the mean size). Their spread doesn't show this error, and how it's shared among the steps is unknown.", "A random 162 steps were searched again on PET-MAD alone, about three times as hard and from another seed. In rev-vdW-DF2 its top was over 0.1 eV lower (about 14% of a typical barrier) in 24, and that much higher in 11. Only 10 of the lower ones were converged saddles that lead to the products, and those were at most 0.5 eV lower.", "As a test of the program alone, VASP made r²SCAN+rVV10 single points on the same structures for 1099 steps of smaller fragments without spin. Its barriers differed from our DFT code's by a mean 0.004 eV (0.6% of their mean size), and by at most 0.03."], "outcome": "On the lowest proposed path DFT couldn't converge this step's saddle, so the barrier is only an estimate, which may be too high or too low. The top is no stationary point: DFT relaxed it with its reacting coordinates held where PET-MAD's path was highest, and with springs on any other bond within the adsorbate that was about to part. Its distances from the slab were held too, as a first relaxation slid away from that point or was otherwise unsound. ", "reaction_energy_eV": {"rev-vdW-DF2": 1.05, "r²SCAN+rVV10": 1.12, "optB88-vdW": 1.12, "RPBE": 1.71, "range": "0.66 eV, 53% of their mean size (0.07 eV without RPBE)", "signs": "agree"}, "in_rev-vdW-DF2": {"apart": {"Ru(Cp)*": "Ru to 4 Ru", "O*": "O to 3 Ru", "Ru*": "Ru to 4 Ru", "cyclo[CH(O)CHCHCHCH]*": "O to 2 Ru; C to 1 Ru (×4)"}, "at_the_top": {"bonds_to_the_slab_Å": {"Ru1–Ru(s)": [2.33, 2.34, 2.6, 2.81], "C2–Ru(s)": [2.38, 2.42], "C8–Ru(s)": [2.13], "C10–Ru(s)": [2.37, 2.41], "O12–Ru(s)": [1.98]}, "own_bonds_Å": {"Ru1–C4": 2.06, "C2–C4": 1.52, "C4–C6": 1.57, "C6–C8": 1.54, "C2–C10": 1.46, "C8–C10": 1.45, "C6–O12": 1.42}, "bader_charge_e": -0.82, "bader_charges_e": {"Ru1": 0.14, "C2": -0.19, "C4": -0.19, "C6": 0.52, "C8": -0.14, "C10": -0.17, "O12": -0.95}, "work_function_eV": {"clean": 5.2, "with_it": 4.29}, "d_band_centre_of_the_bonded_atoms_when_clean_eV": -1.38, "largest_move_of_a_slab_atom_Å": 0.16, "structure_Å": "Ru1 0.00 0.00 1.51; C2 -1.11 2.61 2.05; H3 -0.22 3.16 2.40; C4 -1.30 1.19 2.57; H5 -0.91 1.07 3.60; C6 -2.85 0.93 2.47; H7 -3.24 0.75 3.50; C8 -3.43 2.25 1.93; H9 -4.41 2.53 2.34; C10 -2.40 3.28 1.91; H11 -2.59 4.29 2.28; O12 -3.24 -0.21 1.72; Ru(s) 1.52 1.21 -0.22; Ru(s) 1.56 -1.49 -0.29; Ru(s) -1.10 1.41 0.00; Ru(s) -1.05 -1.53 0.11; Ru(s) -1.12 3.97 0.05; Ru(s) -3.40 2.60 -0.18; Ru(s) -3.34 -0.11 -0.25"}}, "run_times": ["a search for a fragment's poses with the learned potential PET-MAD (67 atoms): 665 s on 16 vCPUs (Intel Xeon).", "a search for a step's saddles with the learned potential PET-MAD (68 atoms): 4,650 s on 16 vCPUs (Intel Xeon).", "rev-vdW-DF2 search for a saddle and its ends in our DFT code, with the learned potential PET-MAD choosing the steps (68 atoms): 6,071 s on 16 vCPUs (AMD EPYC).", "rev-vdW-DF2 relaxation of a slab in our DFT code (56 atoms): 27 s on 16 vCPUs (AMD EPYC).", "rev-vdW-DF2 single point on a slab in our DFT code, with a search for lower electronic states, 3 runs (56 to 68 atoms): 19 to 467 s each on 16 vCPUs (AMD EPYC, Intel Xeon).", "r²SCAN+rVV10 single point on a slab in our DFT code, with a search for lower electronic states, 2 runs (56 to 68 atoms): 107 to 227 s each on 16 vCPUs (AMD EPYC).", "optB88-vdW single point on a slab in our DFT code, with a search for lower electronic states, 2 runs (56 to 68 atoms): 48 to 68 s each on 16 vCPUs (AMD EPYC, Intel Xeon).", "RPBE single point on a slab in our DFT code, with a search for lower electronic states, 2 runs (56 to 68 atoms): 29 to 58 s each on 16 vCPUs (AMD EPYC).", "searches for saddles and their ends with a learned potential, and not DFT (68 atoms): 21 s on one shared H100.", "rev-vdW-DF2 relaxation of a held top in our DFT code, with the learned potential PET-MAD choosing the steps (68 atoms): 76 s on 16 vCPUs (AMD EPYC).", "rev-vdW-DF2 force constants of an adsorbate by finite differences in our DFT code, 2 runs (68 atoms): 540 to 1,281 s each on 16 vCPUs (AMD EPYC, Intel Xeon)."]}